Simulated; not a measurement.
{"material": "RuAl on ZnS(110)", "family": "semiconductors under one contact", "design": {"semiconductor": "ZnS", "face": "(110)", "contact": "RuAl"}, "name": "RuAl on ZnS(110)", "semiconductor": "ZnS", "semiconductor_face": "(110)", "contact": "RuAl", "contact_structure": "CsCl type", "contact_space_group": "Pm-3m", "spin": "none, so any magnetic order is left out", "terminating_element": null, "segregated_element": null, "method": "Periodic cells of alternating semiconductor and contact, each with two interfaces and its own orientation of the contact, which takes the strain. The learned potential PET-MAD chose each cell's endings and arrangement. Our DFT code then relaxed all but the semiconductor's middle in r²SCAN (PAW, 480 eV). A barrier joins r²SCAN's Fermi level to the bulk's HSE06 band edges through the electrostatic potential in that middle, with spin–orbit coupling in the valence edge. It and the interface energy are means of the cell's two interfaces. The interface energy is against the bulk semiconductor and the strained contact, whose strain energy is the learned potential's, at the chemical potentials given, and against the pure element for any added atoms. A relaxation has settled once its forces are under 0.12 eV/Å and the next step promises under 0.03 eV, or once they are under 0.35 eV/Å and two steps have gained under 0.03 eV.", "check_against_measurements": {"summary": "The calculated electron barriers were compared with 84 published values, for cleanly laid metals and a few silicides on 16 semiconductors, and their difference between two semiconductors under one contact was 0.42 eV off (root mean square), or 0.38 eV without two partly finished cases. Diamond, SiC, GaN and ZnO were then set aside, as their barriers had been 0.6 to 1.2 eV off in separate checks of changing the contact, and on the other eleven it was 0.30 eV off, against 0.58 eV for predicting none, with barriers that were 0.16 eV too low on average, and nearly 0.4 eV on ZnS, ZnTe and CdTe. The difference between two contacts on one III–V crystal was worse than predicting none, and so was that between two nitrides or other such compounds on Si or Ge. On Ge, counting a later comparison, six of the seven contacts that were calculated under 0.35 eV measure 0.49 to 0.60. The ordered alloys, InAs, GaSb, AlSb, AlP, BP, BAs, BeTe, CdSe, the polar faces of CdS, compound contacts on any of these but Si and Ge, hole barriers, interface energies and the effect of changing the face are unchecked.", "properties": {"electron barrier": {"bar": "missed, with an error in a change of 0.42 eV, against a bar of 0.40 and 1.50 for predicting no change, once two partly finished cases are counted", "least_change_taken_as_resolved": "0.45 eV"}}, "failed": {"a barrier's change between two contacts on one III–V crystal": "an error in a change of 0.22 eV, against a bar of 0.40 and 0.17 for predicting no change", "a barrier's change between two nitrides or other such compounds on Si or Ge": "an error in a change of 0.36 eV, against a bar of 0.40 and 0.26 for predicting no change"}}, "notes": ["every interface is clean and at 0 K; the search lets the outer 3 to 4 Å of each crystal mix, which for a reactive metal can take up most or all of the contact, as that may be only 11 Å thick", "the search is short and can miss the lowest arrangement, and the barriers have no image lowering or band bending", "the k-mesh is shifted to leave out the zone's centre, so states at a band's very edge aren't sampled; a negative barrier means that the Fermi level lies in the band, and its size is rough", "VASP supplied the band edges' small steps from the k-mesh to the true extrema, and the spin–orbit shift"], "caution": "Some of these results are doubtful; see the notes after them.", "electron_barrier_eV": 1.54, "hole_barrier_eV": 1.82, "hse06_band_gap_eV": 3.36, "interface_energy_J_per_m2": 1.08, "values_are": "means over the cells", "cells_without_a_result": 0, "barrier_standard_error_eV": 0.1, "barrier_standard_error_is": "from these cells' scatter", "chemical_potentials_against_the_elements_eV": {"Zn": -0.98, "S": -0.98, "Ru": -0.71, "Al": -0.71}, "cells": [{"contact_face": "(100)", "contact_strains_percent": [4.3, -1.7], "area_angstrom2": 82.1, "formula": "Al46Ru36S55Zn51", "electron_barrier_eV": 1.26, "hole_barrier_eV": 2.1, "interface_energy_J_per_m2": 1.05, "rough_electron_barriers_at_the_semiconductors_upper_and_lower_faces_from_the_field_in_its_middle_eV": [1.21, 1.31], "k_mesh": [4, 4, 1], "largest_force_eV_per_angstrom": 0.08, "relaxation_settled": true, "thickest_mixed_layer_angstrom": 1.2, "contact_atoms": 82, "contact_atoms_over_3.6_angstrom_from_the_semiconductors": 61, "structure_from_the_learned_potential": {"lattice_angstrom": [[7.62, 5.388, 0.0], [-7.62, 5.388, 0.0], [2.852, -1.54, 39.484]], "species": ["Al", "Al", "Al", "Al", "Al", "Al", "Al", "Al", "Al", "Ru", "Ru", "Ru", "Ru", "Ru", "Ru", "Ru", "Ru", "Ru", "Al", "Al", "Al", "Al", "Al", "Al", "Al", "Al", "Al", "S", "S", "Zn", "S", "Zn", "S", "S", "S", "Zn", "Zn", "S", "Zn", "Zn", "S", "Zn", "S", "S", "Zn", "Zn", "Zn", "Zn", "Zn", "S", "S", "S", "S", "S", "S", "S", "S", "Zn", "Zn", "Zn", "Zn", "S", "S", "S", "S", "Zn", "Zn", "Zn", "Zn", "S", "S", "S", "S", "Zn", "Zn", "Zn", "Zn", "S", "S", "S", "S", "Zn", "Zn", "Zn", "Zn", "S", "S", "S", "S", "Zn", "Zn", "Zn", "Zn", "S", "S", "S", "S", "Zn", "Zn", "Zn", "Zn", "S", "S", "S", "S", "Zn", "Zn", "Zn", "Zn", "S", "S", "S", "S", "Zn", "Zn", "Zn", "Zn", "Zn", "S", "S", "Zn", "Zn", "S", "Zn", "S", "Zn", "S", "S", "S", "S", "Al", "Zn", "Zn", "S", "Al", "Al", "Al", "Al", "Al", "Al", "Al", "Al", "Al", "Ru", "Ru", "Ru", "Ru", "Ru", "Ru", "Ru", "Ru", "Ru", "Al", "Al", "Al", "Al", "Al", "Al", "Al", "Al", "Al", "Ru", "Ru", "Ru", "Ru", "Ru", "Ru", "Ru", "Ru", "Ru", "Al", "Al", "Al", "Al", "Al", "Al", "Al", "Al", "Al", "Ru", "Ru", "Ru", "Ru", "Ru", "Ru", "Ru", "Ru", "Ru"], "cartesian_positions_angstrom": [[-1.449, 2.478, -16.896], [0.253, 4.898, -16.876], [1.944, 7.26, -16.864], [2.846, 3.067, -16.859], [-6.507, 6.051, -16.856], [-3.96, 4.29, -16.848], [4.492, 5.453, -16.842], [-2.282, 6.69, -16.835], [-0.57, 9.072, -16.825], [0.682, 2.798, -15.443], [4.048, 7.556, -15.391], [-0.128, 6.956, -15.323], [2.359, 5.16, -15.319], [1.566, 9.354, -15.323], [-1.862, 4.618, -15.32], [-4.377, 6.364, -15.282], [-2.666, 8.777, -15.267], [6.574, 5.759, -15.278], [-1.443, 2.57, -14.195], [-6.581, 6.078, -14.104], [2.786, 3.119, -14.078], [1.98, 7.224, -13.994], [-2.196, 6.696, -13.966], [0.251, 4.834, -13.931], [-3.921, 4.206, -13.922], [4.4, 5.457, -13.897], [-0.469, 9.011, -13.904], [-4.945, 6.656, -12.674], [6.282, 6.324, -12.659], [-2.014, 8.027, -11.622], [0.068, 4.2, -11.535], [1.965, 7.826, -11.507], [-3.774, 3.896, -11.51], [0.048, 9.174, -11.497], [3.871, 4.253, -11.483], [-1.786, 2.796, -11.183], [1.982, 2.968, -11.102], [-1.966, 6.752, -9.634], [-0.002, 10.688, -9.644], [-3.827, 5.367, -9.623], [-5.742, 6.724, -9.479], [-0.017, 5.484, -9.541], [1.939, 6.717, -9.484], [5.788, 6.74, -9.403], [3.864, 5.426, -9.481], [-1.912, 8.052, -7.668], [1.913, 8.094, -7.606], [1.889, 2.698, -7.572], [-1.888, 2.737, -7.535], [-3.808, 4.059, -7.664], [0.005, 4.086, -7.653], [-0.006, 9.409, -7.669], [3.814, 4.025, -7.623], [1.913, 6.74, -5.712], [-1.905, 6.739, -5.735], [-1.902, 1.338, -5.691], [1.895, 1.333, -5.699], [-3.808, 5.385, -5.726], [-0.005, -0.027, -5.739], [0.004, 5.4, -5.71], [3.811, 5.381, -5.714], [-3.81, 4.041, -3.81], [0.0, 9.429, -3.81], [0.0, 4.041, -3.81], [3.81, 4.041, -3.81], [-1.905, 8.082, -3.81], [1.905, 2.694, -3.81], [1.905, 8.082, -3.81], [-1.905, 2.694, -3.81], [-1.905, 6.735, -1.905], [1.905, 1.347, -1.905], [1.905, 6.735, -1.905], [-1.905, 1.347, -1.905], [0.0, 0.0, -1.905], [3.81, 5.388, -1.905], [-3.81, 5.388, -1.905], [0.0, 5.388, -1.905], [0.0, 9.429, 0.0], [3.81, 4.041, 0.0], [-3.81, 4.041, 0.0], [0.0, 4.041, 0.0], [1.905, 2.694, 0.0], [-1.905, 2.694, 0.0], [-1.905, 8.082, 0.0], [1.905, 8.082, 0.0], [1.905, 1.347, 1.905], [-1.905, 1.347, 1.905], [-1.905, 6.735, 1.905], [1.905, 6.735, 1.905], [3.81, 5.388, 1.905], [0.0, 5.388, 1.905], [-7.62, 5.388, 1.905], [-3.81, 5.388, 1.905], [3.81, 4.041, 3.81], [0.0, 4.041, 3.81], [0.0, 9.429, 3.81], [-3.81, 4.041, 3.81], [-1.905, 2.694, 3.81], [1.905, 8.082, 3.81], [1.905, 2.694, 3.81], [-1.905, 8.082, 3.81], [-1.909, 1.331, 5.695], [1.909, 6.736, 5.719], [1.901, 1.356, 5.742], [-1.899, 6.724, 5.707], [0.012, 5.379, 5.714], [-3.818, 5.392, 5.711], [3.802, 5.37, 5.723], [0.007, -0.009, 5.722], [3.798, 4.015, 7.643], [0.005, 4.042, 7.642], [0.012, 9.425, 7.646], [-3.81, 4.071, 7.646], [-1.898, 8.104, 7.569], [-1.914, 2.708, 7.557], [1.927, 8.092, 7.608], [1.888, 2.658, 7.68], [0.074, 5.425, 9.513], [-1.902, 6.72, 9.471], [5.713, 6.734, 9.448], [3.822, 5.34, 9.563], [-3.851, 5.418, 9.554], [1.98, 6.733, 9.509], [-0.033, 10.725, 9.599], [-5.78, 6.719, 9.636], [-1.796, 2.923, 11.153], [-0.034, 9.161, 11.42], [3.842, 3.873, 11.463], [-3.753, 4.097, 11.48], [0.14, 4.236, 11.512], [-1.937, 7.834, 11.489], [2.017, 7.925, 11.497], [1.803, 2.531, 11.658], [-1.225, 1.079, 12.594], [0.517, 5.117, 13.841], [-0.203, 9.27, 13.849], [-3.651, 4.512, 13.859], [-1.943, 6.909, 13.873], [3.198, 3.351, 13.884], [-6.09, 6.367, 13.904], [2.272, 7.463, 13.946], [4.72, 5.732, 13.988], [-1.151, 2.811, 14.077], [-0.672, 0.637, 15.179], [-5.754, 4.239, 15.214], [1.03, 3.045, 15.233], [-2.345, 9.026, 15.244], [2.661, 5.395, 15.242], [-4.034, 6.629, 15.249], [0.154, 7.208, 15.254], [-1.563, 4.849, 15.257], [-3.268, 2.448, 15.342], [-6.192, 6.321, 16.743], [-0.247, 9.329, 16.75], [3.145, 3.33, 16.77], [-1.953, 6.935, 16.775], [4.823, 5.713, 16.772], [0.564, 5.123, 16.776], [2.245, 7.522, 16.78], [-3.663, 4.548, 16.785], [-1.096, 2.727, 16.79], [-5.769, 4.234, 18.227], [-4.078, 6.63, 18.225], [-2.374, 9.018, 18.228], [-3.231, 2.431, 18.238], [-1.539, 4.826, 18.236], [0.153, 7.227, 18.235], [-0.679, 0.63, 18.201], [1.012, 3.032, 18.215], [2.697, 5.428, 18.223], [-0.259, 9.32, 19.703], [-6.196, 6.324, 19.697], [3.12, 3.338, 19.699], [2.271, 7.53, 19.702], [-3.654, 4.528, 19.707], [-1.953, 6.917, 19.705], [4.816, 5.724, 19.696], [-1.11, 2.728, 19.698], [0.575, 5.132, 19.7], [-5.77, 4.224, 21.195], [-4.073, 6.624, 21.16], [-2.381, 9.014, 21.174], [-3.228, 2.43, 21.179], [-1.533, 4.823, 21.193], [0.165, 7.224, 21.189], [-0.698, 0.635, 21.161], [0.999, 3.041, 21.165], [2.687, 5.439, 21.176]]}, "structure_relaxed_in_r2scan": {"lattice_angstrom": [[7.62, 5.388, 0.0], [-7.62, 5.388, 0.0], [2.851, -1.536, 39.51]], "species": ["Al", "Al", "Al", "Al", "Al", "Al", "Al", "Al", "Al", "Ru", "Ru", "Ru", "Ru", "Ru", "Ru", "Ru", "Ru", "Ru", "Al", "Al", "Al", "Al", "Al", "Al", "Al", "Al", "Al", "S", "S", "Zn", "S", "Zn", "S", "S", "S", "Zn", "Zn", "S", "Zn", "Zn", "S", "Zn", "S", "S", "Zn", "Zn", "Zn", "Zn", "Zn", "S", "S", "S", "S", "S", "S", "S", "S", "Zn", "Zn", "Zn", "Zn", "S", "S", "S", "S", "Zn", "Zn", "Zn", "Zn", "S", "S", "S", "S", "Zn", "Zn", "Zn", "Zn", "S", "S", "S", "S", "Zn", "Zn", "Zn", "Zn", "S", "S", "S", "S", "Zn", "Zn", "Zn", "Zn", "S", "S", "S", "S", "Zn", "Zn", "Zn", "Zn", "S", "S", "S", "S", "Zn", "Zn", "Zn", "Zn", "S", "S", "S", "S", "Zn", "Zn", "Zn", "Zn", "Zn", "S", "S", "Zn", "Zn", "S", "Zn", "S", "Zn", "S", "S", "S", "S", "Al", "Zn", "Zn", "S", "Al", "Al", "Al", "Al", "Al", "Al", "Al", "Al", "Al", "Ru", "Ru", "Ru", "Ru", "Ru", "Ru", "Ru", "Ru", "Ru", "Al", "Al", "Al", "Al", "Al", "Al", "Al", "Al", "Al", "Ru", "Ru", "Ru", "Ru", "Ru", "Ru", "Ru", "Ru", "Ru", "Al", "Al", "Al", "Al", "Al", "Al", "Al", "Al", "Al", "Ru", "Ru", "Ru", "Ru", "Ru", "Ru", "Ru", "Ru", "Ru"], "cartesian_positions_angstrom": [[-1.442, 2.476, -16.9], [0.254, 4.898, -16.894], [1.955, 7.249, -16.882], [2.858, 3.057, -16.864], [-6.509, 6.049, -16.85], [-3.955, 4.288, -16.851], [4.486, 5.446, -16.839], [-2.287, 6.684, -16.843], [-0.565, 9.07, -16.826], [0.686, 2.804, -15.457], [4.057, 7.549, -15.42], [-0.12, 6.952, -15.371], [2.344, 5.144, -15.338], [1.574, 9.35, -15.331], [-1.849, 4.619, -15.331], [-4.383, 6.36, -15.279], [-2.651, 8.765, -15.259], [6.566, 5.761, -15.265], [-1.44, 2.587, -14.203], [-6.584, 6.09, -14.111], [2.771, 3.117, -14.107], [1.983, 7.219, -14.021], [-2.175, 6.683, -14.014], [0.252, 4.838, -13.941], [-3.91, 4.177, -13.952], [4.366, 5.474, -13.926], [-0.448, 8.987, -13.939], [-4.924, 6.666, -12.689], [6.262, 6.299, -12.689], [-2.031, 8.083, -11.577], [0.068, 4.174, -11.512], [1.96, 7.866, -11.481], [-3.764, 3.904, -11.502], [0.038, 9.192, -11.483], [3.864, 4.27, -11.412], [-1.789, 2.772, -11.201], [1.991, 2.959, -11.11], [-1.959, 6.736, -9.621], [-0.003, 10.695, -9.644], [-3.83, 5.362, -9.628], [-5.74, 6.719, -9.468], [-0.012, 5.466, -9.548], [1.932, 6.72, -9.468], [5.787, 6.743, -9.394], [3.862, 5.438, -9.448], [-1.914, 8.053, -7.674], [1.912, 8.102, -7.608], [1.887, 2.693, -7.573], [-1.885, 2.738, -7.539], [-3.805, 4.06, -7.653], [0.007, 4.083, -7.636], [-0.01, 9.411, -7.662], [3.811, 4.022, -7.596], [1.913, 6.742, -5.708], [-1.905, 6.74, -5.73], [-1.902, 1.339, -5.689], [1.894, 1.331, -5.694], [-3.807, 5.387, -5.73], [-0.008, -0.026, -5.743], [0.005, 5.402, -5.713], [3.809, 5.385, -5.712], [-3.81, 4.041, -3.81], [0.0, 9.429, -3.81], [0.0, 4.041, -3.81], [3.81, 4.041, -3.81], [-1.905, 8.082, -3.81], [1.905, 2.694, -3.81], [1.905, 8.082, -3.81], [-1.905, 2.694, -3.81], [-1.905, 6.735, -1.905], [1.905, 1.347, -1.905], [1.905, 6.735, -1.905], [-1.905, 1.347, -1.905], [0.0, 0.0, -1.905], [3.81, 5.388, -1.905], [-3.81, 5.388, -1.905], [0.0, 5.388, -1.905], [0.0, 9.429, 0.0], [3.81, 4.041, 0.0], [-3.81, 4.041, 0.0], [0.0, 4.041, 0.0], [1.905, 2.694, 0.0], [-1.905, 2.694, 0.0], [-1.905, 8.082, 0.0], [1.905, 8.082, 0.0], [1.905, 1.347, 1.905], [-1.905, 1.347, 1.905], [-1.905, 6.735, 1.905], [1.905, 6.735, 1.905], [3.81, 5.388, 1.905], [0.0, 5.388, 1.905], [-7.62, 5.388, 1.905], [-3.81, 5.388, 1.905], [3.81, 4.041, 3.81], [0.0, 4.041, 3.81], [0.0, 9.429, 3.81], [-3.81, 4.041, 3.81], [-1.905, 2.694, 3.81], [1.905, 8.082, 3.81], [1.905, 2.694, 3.81], [-1.905, 8.082, 3.81], [-1.91, 1.33, 5.691], [1.909, 6.736, 5.711], [1.901, 1.356, 5.735], [-1.9, 6.724, 5.696], [0.012, 5.382, 5.717], [-3.818, 5.395, 5.712], [3.799, 5.374, 5.724], [0.008, -0.006, 5.725], [3.799, 4.019, 7.626], [0.004, 4.038, 7.626], [0.008, 9.427, 7.636], [-3.807, 4.066, 7.628], [-1.9, 8.107, 7.564], [-1.913, 2.703, 7.559], [1.924, 8.095, 7.607], [1.89, 2.66, 7.685], [0.071, 5.426, 9.502], [-1.904, 6.712, 9.435], [5.718, 6.736, 9.442], [3.822, 5.345, 9.559], [-3.846, 5.403, 9.554], [1.974, 6.734, 9.49], [-0.037, 10.718, 9.606], [-5.773, 6.7, 9.615], [-1.783, 2.909, 11.166], [-0.064, 9.162, 11.396], [3.833, 3.869, 11.392], [-3.743, 4.074, 11.459], [0.135, 4.248, 11.485], [-1.966, 7.825, 11.454], [1.998, 7.928, 11.484], [1.803, 2.546, 11.634], [-1.225, 1.068, 12.625], [0.504, 5.135, 13.862], [-0.188, 9.242, 13.874], [-3.65, 4.504, 13.866], [-1.948, 6.9, 13.851], [3.207, 3.328, 13.927], [-6.084, 6.377, 13.927], [2.254, 7.466, 13.965], [4.694, 5.733, 14.007], [-1.169, 2.83, 14.093], [-0.684, 0.647, 15.167], [-5.745, 4.254, 15.226], [1.037, 3.052, 15.251], [-2.342, 9.022, 15.255], [2.652, 5.388, 15.272], [-4.036, 6.622, 15.284], [0.144, 7.202, 15.286], [-1.574, 4.852, 15.264], [-3.273, 2.441, 15.368], [-6.203, 6.331, 16.746], [-0.241, 9.328, 16.747], [3.153, 3.323, 16.779], [-1.954, 6.93, 16.788], [4.82, 5.706, 16.771], [0.55, 5.13, 16.785], [2.234, 7.53, 16.786], [-3.66, 4.543, 16.795], [-1.095, 2.73, 16.787], [-5.77, 4.241, 18.246], [-4.085, 6.626, 18.249], [-2.371, 9.018, 18.244], [-3.228, 2.428, 18.252], [-1.542, 4.824, 18.26], [0.153, 7.231, 18.256], [-0.684, 0.628, 18.196], [1.011, 3.036, 18.219], [2.695, 5.432, 18.242], [-0.254, 9.321, 19.714], [-6.202, 6.327, 19.708], [3.118, 3.339, 19.706], [2.272, 7.537, 19.717], [-3.658, 4.523, 19.725], [-1.95, 6.911, 19.72], [4.817, 5.724, 19.706], [-1.103, 2.725, 19.708], [0.568, 5.132, 19.716], [-5.77, 4.223, 21.226], [-4.069, 6.621, 21.171], [-2.377, 9.01, 21.172], [-3.226, 2.43, 21.188], [-1.538, 4.817, 21.218], [0.169, 7.228, 21.212], [-0.692, 0.631, 21.164], [1.001, 3.042, 21.173], [2.684, 5.442, 21.175]]}}, {"contact_face": "(100)", "contact_strains_percent": [4.3, -1.7], "area_angstrom2": 82.1, "formula": "Al45Ru36S54Zn47", "electron_barrier_eV": 1.61, "hole_barrier_eV": 1.75, "interface_energy_J_per_m2": 0.94, "k_mesh": [4, 2, 1], "largest_force_eV_per_angstrom": 0.099, "relaxation_settled": true, "thickest_mixed_layer_angstrom": 0.0, "contact_atoms": 81, "contact_atoms_over_3.6_angstrom_from_the_semiconductors": 54, "structure_from_the_learned_potential": {"lattice_angstrom": [[3.81, 5.388, 0.0], [-11.43, 5.388, 0.0], [6.037, -0.285, 37.986]], "species": ["Al", "Al", "Al", "Al", "Al", "Al", "Al", "Al", "Al", "Ru", "Ru", "Ru", "Ru", "Ru", "Ru", "Ru", "Ru", "Ru", "Al", "Al", "Al", "Al", "Al", "Al", "Al", "Al", "Al", "S", "S", "S", "Zn", "S", "S", "Zn", "S", "Zn", "S", "S", "S", "Zn", "Zn", "Zn", "S", "Zn", "Zn", "Zn", "Zn", "Zn", "S", "S", "S", "S", "S", "S", "S", "S", "Zn", "Zn", "Zn", "Zn", "S", "S", "S", "S", "Zn", "Zn", "Zn", "Zn", "S", "S", "S", "S", "Zn", "Zn", "Zn", "Zn", "S", "S", "S", "S", "Zn", "Zn", "Zn", "Zn", "S", "S", "S", "S", "Zn", "Zn", "Zn", "Zn", "S", "S", "S", "S", "Zn", "Zn", "Zn", "Zn", "S", "S", "S", "S", "Zn", "Zn", "Zn", "Zn", "S", "S", "S", "S", "Zn", "Zn", "Zn", "Zn", "Zn", "Zn", "Zn", "Zn", "S", "S", "S", "S", "S", "S", "S", "S", "Al", "Al", "Al", "Al", "Al", "Al", "Al", "Al", "Al", "Ru", "Ru", "Ru", "Ru", "Ru", "Ru", "Ru", "Ru", "Ru", "Al", "Al", "Al", "Al", "Al", "Al", "Al", "Al", "Al", "Ru", "Ru", "Ru", "Ru", "Ru", "Ru", "Ru", "Ru", "Ru", "Al", "Al", "Al", "Al", "Al", "Al", "Al", "Al", "Al", "Ru", "Ru", "Ru", "Ru", "Ru", "Ru", "Ru", "Ru", "Ru"], "cartesian_positions_angstrom": [[-5.392, 3.237, -16.768], [-1.975, 5.669, -16.741], [-4.99, 6.27, -16.746], [-2.406, 2.606, -16.706], [-4.569, 9.245, -16.694], [0.983, 5.056, -16.677], [0.554, 2.038, -16.669], [-7.923, 6.871, -16.676], [-7.484, 9.819, -16.649], [-3.678, 4.447, -15.315], [-3.285, 7.434, -15.27], [-6.628, 5.066, -15.235], [-0.747, 3.885, -15.216], [-1.172, 0.83, -15.139], [-9.619, 5.62, -15.122], [-0.33, 6.838, -15.129], [-9.194, 8.642, -15.092], [-6.169, 8.027, -14.984], [-5.441, 3.322, -14.03], [-2.424, 2.727, -13.894], [-7.929, 6.816, -13.89], [0.547, 2.06, -13.867], [-2.077, 5.636, -13.853], [-4.894, 6.18, -13.836], [-4.423, 9.299, -13.794], [-7.485, 9.833, -13.715], [0.925, 4.983, -13.693], [-1.208, 1.251, -12.622], [-0.56, 7.406, -12.529], [-3.593, 5.47, -11.982], [-5.872, 7.886, -11.623], [0.157, 4.242, -11.592], [-7.744, 3.889, -11.464], [-9.49, 8.279, -11.324], [-7.52, 9.444, -11.38], [-2.557, 7.485, -11.259], [-9.513, 6.753, -9.59], [-1.873, 1.502, -9.567], [-5.784, 6.665, -9.601], [0.199, 5.44, -9.554], [-7.683, 5.334, -9.53], [3.733, 5.527, -9.487], [-1.83, 6.669, -9.287], [-3.805, 5.467, -9.409], [-5.768, 8.048, -7.663], [-1.861, 2.67, -7.639], [-9.517, 8.097, -7.631], [-1.903, 8.117, -7.506], [-7.615, 9.448, -7.653], [-7.659, 4.006, -7.637], [0.031, 4.056, -7.647], [-3.807, 4.03, -7.62], [-5.727, 6.728, -5.74], [-1.896, 6.715, -5.668], [-9.526, 6.738, -5.733], [-1.896, 1.357, -5.703], [-7.639, 5.381, -5.72], [-3.811, 5.391, -5.713], [-0.004, -0.003, -5.72], [0.032, 5.375, -5.73], [-7.62, 4.041, -3.81], [-3.81, 4.041, -3.81], [-7.62, 9.429, -3.81], [0.0, 4.041, -3.81], [-5.715, 8.082, -3.81], [-5.715, 2.694, -3.81], [-9.525, 8.082, -3.81], [-1.905, 2.694, -3.81], [-5.715, 6.735, -1.905], [-1.905, 6.735, -1.905], [-9.525, 6.735, -1.905], [-1.905, 1.347, -1.905], [-7.62, 5.388, -1.905], [-3.81, 5.388, -1.905], [0.0, 0.0, -1.905], [0.0, 5.388, -1.905], [-7.62, 4.041, 0.0], [-3.81, 4.041, 0.0], [-7.62, 9.429, 0.0], [0.0, 4.041, 0.0], [-5.715, 8.082, 0.0], [-5.715, 2.694, 0.0], [-9.525, 8.082, 0.0], [-1.905, 2.694, 0.0], [-5.715, 6.735, 1.905], [-1.905, 6.735, 1.905], [-9.525, 6.735, 1.905], [-1.905, 1.347, 1.905], [-7.62, 5.388, 1.905], [-3.81, 5.388, 1.905], [0.0, 0.0, 1.905], [0.0, 5.388, 1.905], [-7.62, 4.041, 3.81], [-3.81, 4.041, 3.81], [-7.62, 9.429, 3.81], [0.0, 4.041, 3.81], [-5.715, 8.082, 3.81], [-5.715, 2.694, 3.81], [1.905, 2.694, 3.81], [-1.905, 2.694, 3.81], [-5.721, 6.763, 5.764], [-1.888, 6.778, 5.78], [-9.538, 6.714, 5.717], [-1.905, 1.366, 5.739], [-7.618, 5.398, 5.695], [-3.804, 5.438, 5.665], [-0.015, -0.011, 5.702], [0.006, 5.405, 5.683], [0.022, 4.004, 7.557], [-7.623, 4.038, 7.601], [-7.665, 9.359, 7.576], [-3.798, 4.118, 7.581], [-1.923, 2.728, 7.658], [-1.875, 8.154, 7.713], [-5.727, 8.082, 7.73], [-9.543, 7.968, 7.696], [0.043, 5.585, 9.181], [3.715, 5.499, 9.272], [-3.766, 5.671, 9.278], [-7.625, 5.484, 9.392], [-9.588, 6.659, 9.622], [-1.926, 1.462, 9.602], [-1.815, 6.829, 9.693], [-5.738, 6.808, 9.731], [-7.381, 3.618, 11.08], [-8.341, 9.408, 11.159], [-3.729, 4.314, 11.164], [-0.27, 4.331, 11.24], [-1.841, 6.62, 12.402], [-4.976, 7.249, 12.436], [-5.503, 4.221, 12.515], [-2.165, 3.379, 12.492], [1.113, 5.964, 12.551], [0.728, 2.825, 12.608], [-7.747, 7.757, 12.647], [-7.306, 10.758, 12.672], [-8.312, 4.862, 12.703], [-3.573, 5.367, 13.568], [-0.604, 4.74, 13.82], [-4.023, 2.345, 13.831], [2.37, 4.159, 13.904], [-3.201, 8.34, 13.853], [-1.032, 1.722, 13.917], [-9.477, 6.578, 13.948], [-6.521, 6.004, 13.927], [-6.094, 8.95, 14.035], [-1.91, 6.527, 15.322], [-5.251, 4.166, 15.347], [-2.328, 3.583, 15.348], [1.053, 5.946, 15.403], [0.651, 2.987, 15.427], [-4.801, 7.117, 15.415], [-7.382, 10.751, 15.477], [-8.191, 4.773, 15.476], [-7.812, 7.763, 15.49], [-3.132, 8.345, 16.849], [-3.574, 5.351, 16.812], [-4.015, 2.367, 16.829], [-6.098, 8.953, 16.919], [-6.51, 5.959, 16.897], [2.341, 4.168, 16.879], [-9.498, 6.56, 16.91], [-0.641, 4.763, 16.826], [-1.054, 1.774, 16.862], [-5.259, 4.156, 18.346], [-1.892, 6.558, 18.334], [-2.335, 3.568, 18.326], [-8.201, 4.752, 18.369], [-4.812, 7.15, 18.362], [-7.387, 10.751, 18.353], [-7.794, 7.748, 18.366], [1.045, 5.963, 18.326], [0.639, 2.975, 18.336], [-3.143, 8.354, 19.856], [-3.577, 5.359, 19.838], [-4.014, 2.373, 19.842], [-6.102, 8.944, 19.839], [-6.52, 5.949, 19.857], [2.35, 4.161, 19.792], [-9.493, 6.554, 19.836], [-0.636, 4.762, 19.802], [-1.057, 1.769, 19.794]]}, "structure_relaxed_in_r2scan": {"lattice_angstrom": [[3.81, 5.388, 0.0], [-11.43, 5.388, 0.0], [6.036, -0.258, 38.011]], "species": ["Al", "Al", "Al", "Al", "Al", "Al", "Al", "Al", "Al", "Ru", "Ru", "Ru", "Ru", "Ru", "Ru", "Ru", "Ru", "Ru", "Al", "Al", "Al", "Al", "Al", "Al", "Al", "Al", "Al", "S", "S", "S", "Zn", "S", "S", "Zn", "S", "Zn", "S", "S", "S", "Zn", "Zn", "Zn", "S", "Zn", "Zn", "Zn", "Zn", "Zn", "S", "S", "S", "S", "S", "S", "S", "S", "Zn", "Zn", "Zn", "Zn", "S", "S", "S", "S", "Zn", "Zn", "Zn", "Zn", "S", "S", "S", "S", "Zn", "Zn", "Zn", "Zn", "S", "S", "S", "S", "Zn", "Zn", "Zn", "Zn", "S", "S", "S", "S", "Zn", "Zn", "Zn", "Zn", "S", "S", "S", "S", "Zn", "Zn", "Zn", "Zn", "S", "S", "S", "S", "Zn", "Zn", "Zn", "Zn", "S", "S", "S", "S", "Zn", "Zn", "Zn", "Zn", "Zn", "Zn", "Zn", "Zn", "S", "S", "S", "S", "S", "S", "S", "S", "Al", "Al", "Al", "Al", "Al", "Al", "Al", "Al", "Al", "Ru", "Ru", "Ru", "Ru", "Ru", "Ru", "Ru", "Ru", "Ru", "Al", "Al", "Al", "Al", "Al", "Al", "Al", "Al", "Al", "Ru", "Ru", "Ru", "Ru", "Ru", "Ru", "Ru", "Ru", "Ru", "Al", "Al", "Al", "Al", "Al", "Al", "Al", "Al", "Al", "Ru", "Ru", "Ru", "Ru", "Ru", "Ru", "Ru", "Ru", "Ru"], "cartesian_positions_angstrom": [[-5.394, 3.194, -16.784], [-1.98, 5.666, -16.762], [-4.992, 6.26, -16.773], [-2.394, 2.545, -16.714], [-4.572, 9.21, -16.716], [1.001, 5.041, -16.702], [0.564, 1.994, -16.692], [-7.901, 6.839, -16.704], [-7.47, 9.79, -16.675], [-3.666, 4.408, -15.36], [-3.292, 7.413, -15.291], [-6.621, 5.037, -15.272], [-0.734, 3.852, -15.267], [-1.158, 0.792, -15.138], [-9.605, 5.584, -15.151], [-0.321, 6.795, -15.126], [-9.178, 8.614, -15.155], [-6.158, 7.999, -15.0], [-5.445, 3.304, -14.054], [-2.412, 2.727, -13.903], [-7.923, 6.78, -13.948], [0.591, 2.025, -13.914], [-2.117, 5.63, -13.873], [-4.886, 6.147, -13.854], [-4.402, 9.278, -13.809], [-7.474, 9.782, -13.754], [0.942, 4.916, -13.729], [-1.161, 1.308, -12.633], [-0.55, 7.373, -12.568], [-3.592, 5.468, -11.949], [-5.858, 7.882, -11.686], [0.173, 4.291, -11.579], [-7.738, 3.898, -11.449], [-9.53, 8.394, -11.044], [-7.535, 9.435, -11.393], [-2.543, 7.496, -11.277], [-9.515, 6.728, -9.52], [-1.869, 1.529, -9.563], [-5.794, 6.687, -9.613], [0.178, 5.492, -9.553], [-7.661, 5.322, -9.533], [3.716, 5.528, -9.494], [-1.841, 6.693, -9.286], [-3.816, 5.472, -9.435], [-5.769, 8.056, -7.677], [-1.86, 2.691, -7.631], [-9.525, 8.105, -7.584], [-1.899, 8.134, -7.503], [-7.622, 9.451, -7.651], [-7.659, 4.011, -7.626], [0.034, 4.074, -7.647], [-3.805, 4.05, -7.624], [-5.729, 6.736, -5.743], [-1.896, 6.723, -5.67], [-9.527, 6.73, -5.713], [-1.894, 1.365, -5.704], [-7.632, 5.382, -5.718], [-3.812, 5.397, -5.713], [-0.011, -0.002, -5.72], [0.03, 5.384, -5.728], [-7.62, 4.041, -3.81], [-3.81, 4.041, -3.81], [-7.62, 9.429, -3.81], [0.0, 4.041, -3.81], [-5.715, 8.082, -3.81], [-5.715, 2.694, -3.81], [-9.525, 8.082, -3.81], [-1.905, 2.694, -3.81], [-5.715, 6.735, -1.905], [-1.905, 6.735, -1.905], [-9.525, 6.735, -1.905], [-1.905, 1.347, -1.905], [-7.62, 5.388, -1.905], [-3.81, 5.388, -1.905], [0.0, 0.0, -1.905], [0.0, 5.388, -1.905], [-7.62, 4.041, 0.0], [-3.81, 4.041, 0.0], [-7.62, 9.429, 0.0], [0.0, 4.041, 0.0], [-5.715, 8.082, 0.0], [-5.715, 2.694, 0.0], [-9.525, 8.082, 0.0], [-1.905, 2.694, 0.0], [-5.715, 6.735, 1.905], [-1.905, 6.735, 1.905], [-9.525, 6.735, 1.905], [-1.905, 1.347, 1.905], [-7.62, 5.388, 1.905], [-3.81, 5.388, 1.905], [0.0, 0.0, 1.905], [0.0, 5.388, 1.905], [-7.62, 4.041, 3.81], [-3.81, 4.041, 3.81], [-7.62, 9.429, 3.81], [0.0, 4.041, 3.81], [-5.715, 8.082, 3.81], [-5.715, 2.694, 3.81], [1.905, 2.694, 3.81], [-1.905, 2.694, 3.81], [-5.718, 6.766, 5.751], [-1.889, 6.773, 5.768], [-9.54, 6.719, 5.708], [-1.912, 1.364, 5.733], [-7.617, 5.409, 5.686], [-3.805, 5.436, 5.672], [-0.019, -0.007, 5.705], [0.001, 5.4, 5.691], [0.011, 3.996, 7.556], [-7.616, 4.043, 7.572], [-7.666, 9.371, 7.577], [-3.8, 4.113, 7.586], [-1.932, 2.719, 7.666], [-1.876, 8.151, 7.707], [-5.72, 8.1, 7.716], [-9.543, 7.976, 7.693], [0.016, 5.542, 9.22], [3.71, 5.51, 9.282], [-3.781, 5.678, 9.276], [-7.612, 5.493, 9.371], [-9.583, 6.663, 9.594], [-1.952, 1.439, 9.596], [-1.822, 6.83, 9.676], [-5.74, 6.836, 9.698], [-7.364, 3.684, 11.033], [-8.382, 9.407, 11.199], [-3.73, 4.379, 11.219], [-0.296, 4.223, 11.236], [-1.839, 6.643, 12.453], [-4.978, 7.256, 12.48], [-5.533, 4.215, 12.517], [-2.167, 3.365, 12.481], [1.126, 6.003, 12.572], [0.75, 2.783, 12.605], [-7.727, 7.744, 12.647], [-7.275, 10.743, 12.688], [-8.313, 4.842, 12.699], [-3.584, 5.358, 13.613], [-0.592, 4.745, 13.781], [-4.013, 2.368, 13.858], [2.375, 4.168, 13.892], [-3.194, 8.331, 13.914], [-1.024, 1.733, 13.938], [-9.461, 6.573, 13.958], [-6.53, 5.992, 13.939], [-6.08, 8.932, 14.055], [-1.887, 6.504, 15.33], [-5.249, 4.178, 15.36], [-2.32, 3.606, 15.337], [1.051, 5.936, 15.399], [0.664, 2.991, 15.416], [-4.802, 7.097, 15.431], [-7.372, 10.743, 15.475], [-8.2, 4.778, 15.488], [-7.815, 7.769, 15.496], [-3.129, 8.345, 16.854], [-3.566, 5.355, 16.818], [-4.008, 2.37, 16.837], [-6.09, 8.942, 16.951], [-6.513, 5.963, 16.913], [2.349, 4.167, 16.878], [-9.503, 6.567, 16.929], [-0.631, 4.755, 16.823], [-1.054, 1.779, 16.87], [-5.251, 4.159, 18.341], [-1.881, 6.55, 18.329], [-2.334, 3.581, 18.322], [-8.194, 4.757, 18.38], [-4.799, 7.134, 18.366], [-7.39, 10.748, 18.355], [-7.797, 7.741, 18.38], [1.046, 5.954, 18.323], [0.649, 2.983, 18.335], [-3.134, 8.353, 19.838], [-3.566, 5.356, 19.829], [-4.01, 2.375, 19.824], [-6.098, 8.944, 19.833], [-6.505, 5.945, 19.853], [2.355, 4.155, 19.798], [-9.493, 6.551, 19.84], [-0.63, 4.75, 19.794], [-1.055, 1.768, 19.767]]}}, {"contact_face": "(210)", "contact_strains_percent": [4.3, -1.0], "area_angstrom2": 61.6, "formula": "Al31Ru27S45Zn41", "electron_barrier_eV": 1.71, "hole_barrier_eV": 1.65, "interface_energy_J_per_m2": 1.15, "rough_electron_barriers_at_the_semiconductors_upper_and_lower_faces_from_the_field_in_its_middle_eV": [1.59, 1.83], "k_mesh": [4, 4, 1], "largest_force_eV_per_angstrom": 0.069, "relaxation_settled": true, "thickest_mixed_layer_angstrom": 0.2, "contact_atoms": 58, "contact_atoms_over_3.6_angstrom_from_the_semiconductors": 38, "structure_from_the_learned_potential": {"lattice_angstrom": [[3.81, 5.388, 0.0], [-7.62, 5.388, 0.0], [-1.043, 3.706, 40.884]], "species": ["Ru", "Ru", "Ru", "Al", "Al", "Al", "Ru", "Ru", "Ru", "Al", "Al", "Al", "Ru", "Ru", "Ru", "Al", "Al", "Al", "S", "Al", "S", "S", "S", "S", "Zn", "Zn", "S", "Zn", "Zn", "S", "Zn", "S", "S", "Zn", "Zn", "Zn", "S", "Zn", "S", "S", "S", "S", "S", "Zn", "Zn", "Zn", "S", "S", "S", "Zn", "Zn", "Zn", "S", "S", "S", "Zn", "Zn", "Zn", "S", "S", "S", "Zn", "Zn", "Zn", "S", "S", "S", "Zn", "Zn", "Zn", "S", "S", "S", "Zn", "Zn", "Zn", "S", "S", "S", "Zn", "Zn", "Zn", "S", "S", "Zn", "S", "Zn", "Zn", "Zn", "S", "S", "Zn", "S", "Zn", "S", "Zn", "Zn", "Zn", "S", "S", "S", "S", "Zn", "S", "Zn", "Al", "Al", "Al", "Ru", "Ru", "Ru", "Al", "Al", "Al", "Ru", "Ru", "Ru", "Al", "Al", "Al", "Ru", "Ru", "Ru", "Al", "Al", "Al", "Ru", "Ru", "Ru", "Al", "Al", "Al", "Ru", "Ru", "Ru", "Al", "Al", "Al", "Ru", "Ru", "Ru", "Al", "Al", "Al"], "cartesian_positions_angstrom": [[1.921, 4.353, -17.795], [-3.141, 7.922, -17.787], [-0.626, 6.145, -17.745], [1.785, 6.853, -17.154], [-3.301, 10.442, -17.157], [-0.726, 8.626, -17.135], [0.404, 2.185, -16.445], [-4.69, 5.736, -16.439], [-2.17, 3.967, -16.359], [-4.815, 8.283, -15.941], [0.262, 4.689, -15.873], [-2.317, 6.425, -15.842], [-2.367, 8.92, -15.102], [2.624, 5.372, -15.073], [0.102, 7.148, -14.976], [-1.213, 2.556, -14.652], [-6.374, 6.057, -14.61], [-3.842, 4.312, -14.431], [-1.815, 7.188, -13.619], [-4.209, 9.103, -13.421], [1.589, 6.52, -13.236], [-5.183, 7.004, -12.94], [-3.717, 4.103, -11.758], [-0.05, 4.066, -11.542], [-1.775, 8.173, -11.41], [-1.876, 2.726, -11.351], [-3.774, 9.417, -11.223], [1.733, 2.766, -11.082], [-3.773, 5.389, -9.744], [-1.879, 6.75, -9.593], [-0.035, 5.314, -9.61], [1.853, 6.722, -9.508], [-5.688, 6.69, -9.363], [-3.831, 10.871, -9.395], [-1.887, 8.086, -7.659], [-1.925, 2.704, -7.618], [-3.804, 4.075, -7.733], [-5.709, 8.097, -7.521], [-0.006, 4.035, -7.634], [-3.806, 9.424, -7.576], [-1.904, 6.745, -5.74], [-5.705, 6.713, -5.668], [-1.914, 1.353, -5.714], [-3.798, 5.365, -5.758], [-7.624, 5.399, -5.691], [-0.008, 5.385, -5.724], [-3.81, 4.041, -3.81], [-3.81, 9.429, -3.81], [0.0, 4.041, -3.81], [-1.905, 8.082, -3.81], [-5.715, 8.082, -3.81], [-1.905, 2.694, -3.81], [-1.905, 6.735, -1.905], [-5.715, 6.735, -1.905], [-1.905, 1.347, -1.905], [-3.81, 5.388, -1.905], [-3.81, 10.776, -1.905], [0.0, 5.388, -1.905], [-3.81, 4.041, 0.0], [-3.81, 9.429, 0.0], [0.0, 4.041, 0.0], [-1.905, 8.082, 0.0], [-5.715, 8.082, 0.0], [-1.905, 2.694, 0.0], [-1.905, 6.735, 1.905], [-5.715, 6.735, 1.905], [-1.905, 1.347, 1.905], [-3.81, 5.388, 1.905], [-7.62, 5.388, 1.905], [0.0, 5.388, 1.905], [-3.81, 4.041, 3.81], [-3.81, 9.429, 3.81], [0.0, 4.041, 3.81], [-1.905, 8.082, 3.81], [-5.715, 8.082, 3.81], [-1.905, 2.694, 3.81], [-1.915, 6.748, 5.751], [-5.712, 6.715, 5.7], [-1.9, 1.33, 5.67], [-3.808, 5.363, 5.757], [-7.615, 5.365, 5.733], [-0.009, 5.406, 5.682], [0.004, 4.037, 7.556], [-3.811, 9.432, 7.677], [-1.904, 2.713, 7.524], [-3.811, 4.042, 7.716], [-5.704, 8.074, 7.578], [-1.914, 8.073, 7.688], [-0.017, 5.44, 9.415], [1.903, 6.724, 9.376], [-5.683, 6.672, 9.457], [-3.815, 10.78, 9.616], [-1.935, 6.738, 9.635], [-3.805, 5.318, 9.728], [0.008, 3.966, 11.187], [-5.611, 8.171, 11.152], [-1.985, 2.774, 11.168], [-1.869, 8.048, 11.575], [-3.748, 9.478, 11.582], [-3.834, 4.054, 11.759], [1.761, 6.671, 12.896], [-5.464, 7.181, 13.288], [0.213, 4.748, 13.324], [-1.973, 6.73, 13.656], [2.84, 4.747, 13.694], [-3.766, 4.154, 14.568], [-1.231, 2.455, 14.664], [-6.346, 5.842, 14.764], [-3.884, 6.672, 15.026], [1.26, 3.108, 15.076], [-1.458, 4.949, 15.148], [-1.476, 7.43, 15.892], [0.978, 5.558, 15.959], [-4.02, 9.102, 15.978], [-0.402, 0.859, 16.446], [-5.412, 4.477, 16.49], [-2.905, 2.707, 16.506], [-0.476, 3.392, 17.18], [-5.59, 7.005, 17.18], [-3.048, 5.218, 17.194], [-3.159, 7.683, 17.818], [-0.65, 5.912, 17.841], [1.903, 4.105, 17.842], [-3.296, 10.207, 18.5], [1.772, 6.621, 18.502], [-0.76, 8.416, 18.52], [0.372, 1.94, 19.142], [-2.157, 3.744, 19.156], [-4.705, 5.543, 19.15], [-4.823, 8.049, 19.806], [0.252, 4.462, 19.811], [-2.294, 6.261, 19.818], [2.666, 5.175, 20.468], [0.123, 6.978, 20.476], [-2.418, 8.773, 20.475], [-6.346, 5.891, 21.126], [-1.269, 2.303, 21.123], [-3.824, 4.112, 21.128], [1.141, 3.016, 21.78], [-1.399, 4.827, 21.784], [-3.94, 6.62, 21.795], [-4.064, 9.118, 22.442], [1.023, 5.526, 22.429], [-1.549, 7.347, 22.448]]}, "structure_relaxed_in_r2scan": {"lattice_angstrom": [[3.81, 5.388, 0.0], [-7.62, 5.388, 0.0], [-1.033, 3.725, 40.908]], "species": ["Ru", "Ru", "Ru", "Al", "Al", "Al", "Ru", "Ru", "Ru", "Al", "Al", "Al", "Ru", "Ru", "Ru", "Al", "Al", "Al", "S", "Al", "S", "S", "S", "S", "Zn", "Zn", "S", "Zn", "Zn", "S", "Zn", "S", "S", "Zn", "Zn", "Zn", "S", "Zn", "S", "S", "S", "S", "S", "Zn", "Zn", "Zn", "S", "S", "S", "Zn", "Zn", "Zn", "S", "S", "S", "Zn", "Zn", "Zn", "S", "S", "S", "Zn", "Zn", "Zn", "S", "S", "S", "Zn", "Zn", "Zn", "S", "S", "S", "Zn", "Zn", "Zn", "S", "S", "S", "Zn", "Zn", "Zn", "S", "S", "Zn", "S", "Zn", "Zn", "Zn", "S", "S", "Zn", "S", "Zn", "S", "Zn", "Zn", "Zn", "S", "S", "S", "S", "Zn", "S", "Zn", "Al", "Al", "Al", "Ru", "Ru", "Ru", "Al", "Al", "Al", "Ru", "Ru", "Ru", "Al", "Al", "Al", "Ru", "Ru", "Ru", "Al", "Al", "Al", "Ru", "Ru", "Ru", "Al", "Al", "Al", "Ru", "Ru", "Ru", "Al", "Al", "Al", "Ru", "Ru", "Ru", "Al", "Al", "Al"], "cartesian_positions_angstrom": [[1.905, 4.336, -17.813], [-3.144, 7.916, -17.8], [-0.628, 6.137, -17.741], [1.784, 6.842, -17.154], [-3.32, 10.435, -17.151], [-0.726, 8.61, -17.128], [0.416, 2.182, -16.476], [-4.692, 5.719, -16.459], [-2.172, 3.976, -16.375], [-4.812, 8.273, -15.952], [0.261, 4.673, -15.883], [-2.319, 6.43, -15.846], [-2.368, 8.939, -15.115], [2.614, 5.372, -15.1], [0.11, 7.146, -14.99], [-1.197, 2.561, -14.672], [-6.372, 6.07, -14.622], [-3.82, 4.303, -14.453], [-1.796, 7.222, -13.623], [-4.218, 9.116, -13.424], [1.629, 6.548, -13.221], [-5.216, 7.039, -12.941], [-3.717, 4.11, -11.752], [-0.046, 4.077, -11.508], [-1.761, 8.157, -11.398], [-1.878, 2.735, -11.344], [-3.77, 9.409, -11.223], [1.728, 2.772, -11.061], [-3.772, 5.39, -9.737], [-1.878, 6.744, -9.574], [-0.028, 5.317, -9.586], [1.855, 6.726, -9.499], [-5.689, 6.685, -9.352], [-3.836, 10.871, -9.404], [-1.889, 8.087, -7.653], [-1.922, 2.702, -7.611], [-3.802, 4.07, -7.725], [-5.71, 8.097, -7.515], [-0.004, 4.033, -7.614], [-3.808, 9.425, -7.578], [-1.904, 6.744, -5.735], [-5.706, 6.71, -5.666], [-1.912, 1.351, -5.71], [-3.797, 5.365, -5.761], [-7.625, 5.398, -5.696], [-0.007, 5.388, -5.721], [-3.81, 4.041, -3.81], [-3.81, 9.429, -3.81], [0.0, 4.041, -3.81], [-1.905, 8.082, -3.81], [-5.715, 8.082, -3.81], [-1.905, 2.694, -3.81], [-1.905, 6.735, -1.905], [-5.715, 6.735, -1.905], [-1.905, 1.347, -1.905], [-3.81, 5.388, -1.905], [-3.81, 10.776, -1.905], [0.0, 5.388, -1.905], [-3.81, 4.041, 0.0], [-3.81, 9.429, 0.0], [0.0, 4.041, 0.0], [-1.905, 8.082, 0.0], [-5.715, 8.082, 0.0], [-1.905, 2.694, 0.0], [-1.905, 6.735, 1.905], [-5.715, 6.735, 1.905], [-1.905, 1.347, 1.905], [-3.81, 5.388, 1.905], [-7.62, 5.388, 1.905], [0.0, 5.388, 1.905], [-3.81, 4.041, 3.81], [-3.81, 9.429, 3.81], [0.0, 4.041, 3.81], [-1.905, 8.082, 3.81], [-5.715, 8.082, 3.81], [-1.905, 2.694, 3.81], [-1.916, 6.744, 5.746], [-5.712, 6.712, 5.696], [-1.9, 1.326, 5.669], [-3.807, 5.362, 5.754], [-7.616, 5.363, 5.734], [-0.011, 5.404, 5.685], [0.002, 4.031, 7.554], [-3.814, 9.422, 7.664], [-1.905, 2.707, 7.521], [-3.812, 4.032, 7.699], [-5.708, 8.069, 7.573], [-1.916, 8.066, 7.682], [-0.017, 5.432, 9.413], [1.9, 6.718, 9.372], [-5.688, 6.655, 9.441], [-3.822, 10.774, 9.601], [-1.933, 6.723, 9.62], [-3.803, 5.303, 9.711], [0.002, 3.961, 11.187], [-5.63, 8.146, 11.14], [-1.997, 2.763, 11.172], [-1.865, 8.03, 11.562], [-3.754, 9.446, 11.539], [-3.842, 4.05, 11.725], [1.798, 6.649, 12.896], [-5.499, 7.141, 13.274], [0.211, 4.733, 13.327], [-1.979, 6.73, 13.663], [2.85, 4.692, 13.648], [-3.78, 4.153, 14.609], [-1.236, 2.458, 14.666], [-6.356, 5.841, 14.79], [-3.896, 6.685, 15.03], [1.292, 3.118, 15.086], [-1.467, 4.948, 15.153], [-1.468, 7.432, 15.896], [0.965, 5.576, 15.964], [-4.009, 9.115, 15.988], [-0.411, 0.878, 16.472], [-5.414, 4.483, 16.51], [-2.899, 2.721, 16.524], [-0.453, 3.41, 17.156], [-5.584, 7.027, 17.179], [-3.046, 5.232, 17.182], [-3.153, 7.695, 17.817], [-0.647, 5.923, 17.857], [1.923, 4.132, 17.849], [-3.283, 10.214, 18.515], [1.771, 6.647, 18.519], [-0.753, 8.43, 18.535], [0.385, 1.956, 19.134], [-2.14, 3.78, 19.17], [-4.695, 5.566, 19.151], [-4.813, 8.062, 19.822], [0.266, 4.464, 19.828], [-2.296, 6.287, 19.839], [2.671, 5.191, 20.48], [0.132, 6.983, 20.481], [-2.41, 8.786, 20.482], [-6.339, 5.893, 21.129], [-1.264, 2.318, 21.124], [-3.825, 4.125, 21.134], [1.138, 3.007, 21.785], [-1.397, 4.836, 21.799], [-3.942, 6.623, 21.811], [-4.056, 9.128, 22.442], [1.037, 5.524, 22.433], [-1.554, 7.365, 22.452]]}}, {"contact_face": "(100)", "contact_strains_percent": [1.0, -4.8], "area_angstrom2": 102.6, "formula": "Al61Ru48S65Zn59", "electron_barrier_eV": 1.58, "hole_barrier_eV": 1.78, "interface_energy_J_per_m2": 1.18, "rough_electron_barriers_at_the_semiconductors_upper_and_lower_faces_from_the_field_in_its_middle_eV": [1.82, 1.34], "k_mesh": [4, 2, 1], "largest_force_eV_per_angstrom": 0.083, "relaxation_settled": true, "thickest_mixed_layer_angstrom": 1.2, "contact_atoms": 109, "contact_atoms_over_3.6_angstrom_from_the_semiconductors": 80, "structure_from_the_learned_potential": {"lattice_angstrom": [[-7.62, 5.388, 0.0], [-3.81, -10.776, 0.0], [-2.793, 5.52, 38.41]], "species": ["Al", "Al", "Al", "Al", "Al", "Al", "Al", "Al", "Al", "Al", "Al", "Al", "Ru", "Ru", "Ru", "Ru", "Ru", "Ru", "Ru", "Ru", "Ru", "Ru", "Ru", "Ru", "Al", "Al", "Al", "Al", "Al", "Al", "Al", "Al", "Al", "Al", "Al", "Al", "S", "Zn", "S", "Zn", "S", "S", "Zn", "Al", "S", "S", "S", "S", "Zn", "S", "Zn", "S", "Zn", "S", "Zn", "Zn", "Zn", "Zn", "Zn", "Zn", "Zn", "S", "S", "S", "S", "S", "S", "S", "S", "S", "S", "Zn", "Zn", "Zn", "Zn", "Zn", "S", "S", "S", "S", "S", "Zn", "Zn", "Zn", "Zn", "Zn", "S", "S", "S", "S", "S", "Zn", "Zn", "Zn", "Zn", "Zn", "S", "S", "S", "S", "S", "Zn", "Zn", "Zn", "Zn", "Zn", "S", "S", "S", "S", "S", "Zn", "Zn", "Zn", "Zn", "Zn", "S", "S", "S", "S", "S", "Zn", "Zn", "Zn", "Zn", "Zn", "S", "S", "S", "S", "S", "Zn", "Zn", "Zn", "Zn", "Zn", "S", "S", "S", "S", "S", "Zn", "Zn", "Zn", "Zn", "Zn", "Zn", "Zn", "Zn", "Zn", "S", "S", "S", "Zn", "S", "S", "Zn", "S", "S", "S", "S", "Al", "Al", "Al", "Al", "Al", "Al", "Al", "Al", "Al", "Al", "Al", "Al", "Ru", "Ru", "Ru", "Ru", "Ru", "Ru", "Ru", "Ru", "Ru", "Ru", "Ru", "Ru", "Al", "Al", "Al", "Al", "Al", "Al", "Al", "Al", "Al", "Al", "Al", "Al", "Ru", "Ru", "Ru", "Ru", "Ru", "Ru", "Ru", "Ru", "Ru", "Ru", "Ru", "Ru", "Al", "Al", "Al", "Al", "Al", "Al", "Al", "Al", "Al", "Al", "Al", "Al", "Ru", "Ru", "Ru", "Ru", "Ru", "Ru", "Ru", "Ru", "Ru", "Ru", "Ru", "Ru"], "cartesian_positions_angstrom": [[-7.808, -0.512, -16.708], [-2.108, -2.312, -16.705], [-8.764, -3.207, -16.693], [-3.06, -5.013, -16.697], [-4.932, -1.399, -16.697], [-5.913, -4.114, -16.683], [-6.841, 2.161, -16.688], [-9.709, -5.893, -16.676], [-1.156, 0.43, -16.641], [-4.034, -7.683, -16.624], [-4.001, 1.307, -16.62], [-6.849, -6.831, -16.592], [-7.816, 3.962, -15.23], [-6.844, -2.297, -15.187], [-8.761, 1.264, -15.175], [-7.827, -4.992, -15.152], [-3.008, -0.483, -15.157], [-10.694, -4.09, -15.153], [-4.003, -3.206, -15.192], [-9.692, -1.4, -15.16], [-5.925, 0.34, -15.118], [-4.974, -5.881, -15.105], [-4.99, 3.106, -15.055], [-5.877, -8.587, -14.71], [-6.892, 2.154, -13.796], [-2.158, -2.289, -13.816], [-8.768, -3.231, -13.785], [-4.103, 1.249, -13.738], [-4.864, -1.41, -13.725], [-9.782, -5.837, -13.708], [-5.912, -4.045, -13.709], [-3.068, -5.002, -13.775], [-7.783, -0.594, -13.652], [-3.856, -7.601, -13.642], [-1.024, 0.251, -13.629], [-6.936, -6.653, -13.629], [-8.92, 1.4, -12.523], [-5.708, -8.378, -11.731], [-7.323, 4.553, -11.73], [-5.519, 2.781, -11.579], [-4.051, -1.473, -11.495], [-3.768, -6.868, -11.378], [-9.465, -2.796, -11.332], [-5.838, -2.884, -11.374], [-7.407, -6.727, -11.338], [-7.596, -1.348, -11.311], [-1.928, 1.251, -9.671], [-5.74, 1.449, -9.646], [-3.905, -0.018, -9.616], [-1.935, -3.973, -9.528], [-7.567, 5.407, -9.548], [-9.451, -4.057, -9.424], [-7.683, 0.141, -9.46], [-5.68, -4.053, -9.419], [-3.699, -5.366, -9.449], [-7.567, -5.393, -9.418], [-5.715, -8.171, -7.712], [-5.73, 2.696, -7.657], [-1.935, -2.707, -7.645], [-9.489, -2.661, -7.562], [-5.703, -2.629, -7.539], [-3.82, -1.293, -7.656], [-7.629, 4.043, -7.669], [-7.601, -1.301, -7.608], [-3.829, -6.79, -7.627], [-7.596, -6.791, -7.598], [-5.71, -4.048, -5.705], [-5.718, 1.367, -5.735], [-1.923, -4.029, -5.708], [-5.707, -9.435, -5.741], [-9.512, -4.055, -5.702], [-3.813, 0.011, -5.718], [-7.609, -5.402, -5.709], [0.004, -0.018, -5.736], [-3.807, -5.406, -5.724], [-7.629, 0.028, -5.696], [-3.81, -1.347, -3.81], [-7.62, -6.735, -3.81], [-7.62, 4.041, -3.81], [-3.81, -6.735, -3.81], [-7.62, -1.347, -3.81], [-5.715, -8.082, -3.81], [-5.715, -2.694, -3.81], [-9.525, -2.694, -3.81], [-1.905, -2.694, -3.81], [-5.715, 2.694, -3.81], [-5.715, -9.429, -1.905], [-5.715, -4.041, -1.905], [-9.525, -4.041, -1.905], [-1.905, -4.041, -1.905], [-5.715, 1.347, -1.905], [-3.81, -5.388, -1.905], [-3.81, 0.0, -1.905], [-7.62, 0.0, -1.905], [-3.81, -10.776, -1.905], [-7.62, -5.388, -1.905], [-3.81, -6.735, 0.0], [-3.81, -1.347, 0.0], [-7.62, -1.347, 0.0], [-7.62, 4.041, 0.0], [-7.62, -6.735, 0.0], [-1.905, -2.694, 0.0], [-5.715, -8.082, 0.0], [-5.715, 2.694, 0.0], [-9.525, -2.694, 0.0], [-5.715, -2.694, 0.0], [-1.905, -4.041, 1.905], [-5.715, -9.429, 1.905], [-5.715, 1.347, 1.905], [-9.525, -4.041, 1.905], [-5.715, -4.041, 1.905], [-3.81, -10.776, 1.905], [-3.81, -5.388, 1.905], [-7.62, -5.388, 1.905], [-7.62, 0.0, 1.905], [-3.81, 0.0, 1.905], [-7.62, 4.041, 3.81], [-3.81, -6.735, 3.81], [-7.62, -6.735, 3.81], [-7.62, -1.347, 3.81], [-3.81, -1.347, 3.81], [-9.525, -2.694, 3.81], [-1.905, -2.694, 3.81], [-5.715, -2.694, 3.81], [-5.715, 2.694, 3.81], [-5.715, -8.082, 3.81], [-9.514, -4.017, 5.794], [-1.91, -4.07, 5.681], [-5.698, -4.047, 5.713], [-5.747, 1.368, 5.737], [-5.709, -9.383, 5.772], [-7.626, -0.032, 5.717], [0.003, 0.035, 5.713], [-3.812, 0.067, 5.647], [-7.611, -5.379, 5.707], [-3.816, -5.419, 5.714], [-3.823, -1.298, 7.504], [-3.792, -6.771, 7.626], [-7.645, -1.429, 7.62], [-7.592, -6.737, 7.611], [-7.634, 4.092, 7.638], [-1.917, -2.624, 7.481], [-5.721, 2.753, 7.638], [-5.684, -2.711, 7.637], [-5.695, -8.12, 7.786], [-9.575, -2.814, 7.849], [-7.461, 0.233, 9.155], [-3.812, 0.216, 9.253], [-3.872, -5.258, 9.372], [-7.597, -5.233, 9.341], [-1.849, -4.021, 9.367], [-5.728, -3.94, 9.586], [-5.652, 1.528, 9.606], [-7.716, 5.197, 9.761], [-1.893, 1.382, 9.777], [-9.615, -4.199, 9.851], [-1.417, -2.148, 10.69], [-3.696, -1.547, 10.906], [-3.685, -6.901, 11.143], [-7.165, -6.66, 11.359], [-7.587, -0.621, 11.417], [-5.874, -8.543, 12.547], [-10.506, -3.995, 12.651], [-7.73, 4.13, 12.619], [-4.952, 3.179, 12.744], [-9.634, -1.244, 12.766], [-4.8, -5.698, 12.766], [-3.941, -2.986, 12.791], [-3.036, -0.408, 12.778], [-5.867, 0.507, 12.81], [-8.687, 1.437, 12.858], [-7.757, -4.851, 12.8], [-6.781, -2.218, 12.857], [-1.063, 0.537, 14.014], [-3.94, 1.41, 14.094], [-6.759, -6.696, 14.075], [-9.661, -5.777, 14.123], [-6.803, 2.327, 14.14], [-8.726, -3.069, 14.149], [-5.814, -3.978, 14.128], [-3.943, -7.586, 14.117], [-2.014, -2.152, 14.21], [-2.949, -4.832, 14.185], [-7.744, -0.385, 14.252], [-4.924, -1.262, 14.281], [-7.735, -4.889, 15.669], [-4.874, 3.219, 15.67], [-5.842, -8.472, 15.644], [-7.743, 4.14, 15.68], [-2.963, -0.352, 15.697], [-4.886, -5.779, 15.674], [-10.612, -3.978, 15.672], [-9.67, -1.284, 15.706], [-5.842, 0.557, 15.729], [-8.686, 1.428, 15.74], [-6.811, -2.205, 15.739], [-3.934, -3.075, 15.736], [-6.79, 2.336, 17.201], [-3.93, 1.426, 17.191], [-1.076, 0.529, 17.18], [-7.747, -0.381, 17.214], [-4.888, -1.271, 17.227], [-2.031, -2.163, 17.212], [-8.707, -3.085, 17.208], [-5.841, -3.984, 17.202], [-2.988, -4.875, 17.213], [-9.645, -5.763, 17.186], [-6.786, -6.672, 17.166], [-3.942, -7.57, 17.182], [-7.74, 4.125, 18.71], [-4.882, 3.224, 18.711], [-5.835, -8.454, 18.715], [-8.699, 1.412, 18.713], [-5.847, 0.525, 18.715], [-2.983, -0.37, 18.716], [-9.654, -1.288, 18.716], [-6.806, -2.182, 18.718], [-3.939, -3.083, 18.721], [-10.605, -3.965, 18.715], [-7.746, -4.871, 18.714], [-4.889, -5.776, 18.72], [-6.799, 2.317, 20.21], [-3.936, 1.419, 20.225], [-1.069, 0.521, 20.224], [-7.757, -0.389, 20.24], [-4.899, -1.284, 20.224], [-2.029, -2.179, 20.214], [-8.707, -3.067, 20.286], [-5.858, -3.964, 20.24], [-2.98, -4.882, 20.236], [-9.647, -5.747, 20.233], [-6.79, -6.658, 20.216], [-3.92, -7.563, 20.253]]}, "structure_relaxed_in_r2scan": {"lattice_angstrom": [[-7.62, 5.388, 0.0], [-3.81, -10.776, 0.0], [-2.832, 5.462, 38.517]], "species": ["Al", "Al", "Al", "Al", "Al", "Al", "Al", "Al", "Al", "Al", "Al", "Al", "Ru", "Ru", "Ru", "Ru", "Ru", "Ru", "Ru", "Ru", "Ru", "Ru", "Ru", "Ru", "Al", "Al", "Al", "Al", "Al", "Al", "Al", "Al", "Al", "Al", "Al", "Al", "S", "Zn", "S", "Zn", "S", "S", "Zn", "Al", "S", "S", "S", "S", "Zn", "S", "Zn", "S", "Zn", "S", "Zn", "Zn", "Zn", "Zn", "Zn", "Zn", "Zn", "S", "S", "S", "S", "S", "S", "S", "S", "S", "S", "Zn", "Zn", "Zn", "Zn", "Zn", "S", "S", "S", "S", "S", "Zn", "Zn", "Zn", "Zn", "Zn", "S", "S", "S", "S", "S", "Zn", "Zn", "Zn", "Zn", "Zn", "S", "S", "S", "S", "S", "Zn", "Zn", "Zn", "Zn", "Zn", "S", "S", "S", "S", "S", "Zn", "Zn", "Zn", "Zn", "Zn", "S", "S", "S", "S", "S", "Zn", "Zn", "Zn", "Zn", "Zn", "S", "S", "S", "S", "S", "Zn", "Zn", "Zn", "Zn", "Zn", "S", "S", "S", "S", "S", "Zn", "Zn", "Zn", "Zn", "Zn", "Zn", "Zn", "Zn", "Zn", "S", "S", "S", "Zn", "S", "S", "Zn", "S", "S", "S", "S", "Al", "Al", "Al", "Al", "Al", "Al", "Al", "Al", "Al", "Al", "Al", "Al", "Ru", "Ru", "Ru", "Ru", "Ru", "Ru", "Ru", "Ru", "Ru", "Ru", "Ru", "Ru", "Al", "Al", "Al", "Al", "Al", "Al", "Al", "Al", "Al", "Al", "Al", "Al", "Ru", "Ru", "Ru", "Ru", "Ru", "Ru", "Ru", "Ru", "Ru", "Ru", "Ru", "Ru", "Al", "Al", "Al", "Al", "Al", "Al", "Al", "Al", "Al", "Al", "Al", "Al", "Ru", "Ru", "Ru", "Ru", "Ru", "Ru", "Ru", "Ru", "Ru", "Ru", "Ru", "Ru"], "cartesian_positions_angstrom": [[-7.783, -0.475, -16.782], [-2.067, -2.256, -16.744], [-8.708, -3.17, -16.756], [-3.02, -4.965, -16.747], [-4.867, -1.356, -16.768], [-5.88, -4.069, -16.738], [-6.793, 2.215, -16.754], [-9.679, -5.816, -16.739], [-1.108, 0.488, -16.67], [-4.025, -7.637, -16.657], [-3.94, 1.352, -16.68], [-6.781, -6.79, -16.644], [-7.752, 4.005, -15.27], [-6.777, -2.229, -15.234], [-8.685, 1.308, -15.224], [-7.78, -4.955, -15.184], [-2.968, -0.425, -15.178], [-10.65, -4.012, -15.153], [-3.973, -3.163, -15.26], [-9.666, -1.364, -15.218], [-5.877, 0.367, -15.2], [-4.948, -5.826, -15.134], [-4.921, 3.16, -15.209], [-5.846, -8.562, -14.663], [-6.77, 2.203, -13.851], [-2.103, -2.262, -13.898], [-8.678, -3.157, -13.921], [-4.127, 1.32, -13.803], [-4.796, -1.381, -13.752], [-9.737, -5.818, -13.777], [-5.874, -4.008, -13.697], [-3.034, -4.926, -13.877], [-7.769, -0.54, -13.722], [-3.848, -7.508, -13.67], [-0.97, 0.262, -13.656], [-6.916, -6.614, -13.649], [-8.912, 1.411, -12.572], [-5.77, -8.434, -11.817], [-7.286, 4.662, -11.739], [-5.675, 2.725, -11.533], [-4.101, -1.475, -11.483], [-3.845, -6.914, -11.349], [-9.542, -2.53, -10.88], [-5.827, -2.946, -11.368], [-7.486, -6.8, -11.353], [-7.632, -1.414, -11.344], [-1.97, 1.246, -9.694], [-5.781, 1.407, -9.594], [-3.935, -0.042, -9.627], [-1.954, -3.993, -9.545], [-7.623, 5.404, -9.554], [-9.455, -4.12, -9.335], [-7.713, 0.107, -9.453], [-5.714, -4.07, -9.388], [-3.74, -5.363, -9.453], [-7.557, -5.465, -9.46], [-5.731, -8.185, -7.733], [-5.752, 2.69, -7.636], [-1.948, -2.725, -7.654], [-9.5, -2.673, -7.497], [-5.712, -2.632, -7.526], [-3.827, -1.309, -7.652], [-7.652, 4.036, -7.668], [-7.62, -1.316, -7.591], [-3.837, -6.799, -7.623], [-7.612, -6.807, -7.594], [-5.717, -4.056, -5.701], [-5.724, 1.356, -5.723], [-1.931, -4.034, -5.712], [-5.714, -9.435, -5.748], [-9.524, -4.08, -5.674], [-3.814, 0.004, -5.718], [-7.611, -5.413, -5.713], [-0.019, -0.028, -5.734], [-3.814, -5.41, -5.722], [-7.637, 0.031, -5.685], [-3.81, -1.347, -3.81], [-7.62, -6.735, -3.81], [-7.62, 4.041, -3.81], [-3.81, -6.735, -3.81], [-7.62, -1.347, -3.81], [-5.715, -8.082, -3.81], [-5.715, -2.694, -3.81], [-9.525, -2.694, -3.81], [-1.905, -2.694, -3.81], [-5.715, 2.694, -3.81], [-5.715, -9.429, -1.905], [-5.715, -4.041, -1.905], [-9.525, -4.041, -1.905], [-1.905, -4.041, -1.905], [-5.715, 1.347, -1.905], [-3.81, -5.388, -1.905], [-3.81, 0.0, -1.905], [-7.62, 0.0, -1.905], [-3.81, -10.776, -1.905], [-7.62, -5.388, -1.905], [-3.81, -6.735, 0.0], [-3.81, -1.347, 0.0], [-7.62, -1.347, 0.0], [-7.62, 4.041, 0.0], [-7.62, -6.735, 0.0], [-1.905, -2.694, 0.0], [-5.715, -8.082, 0.0], [-5.715, 2.694, 0.0], [-9.525, -2.694, 0.0], [-5.715, -2.694, 0.0], [-1.905, -4.041, 1.905], [-5.715, -9.429, 1.905], [-5.715, 1.347, 1.905], [-9.525, -4.041, 1.905], [-5.715, -4.041, 1.905], [-3.81, -10.776, 1.905], [-3.81, -5.388, 1.905], [-7.62, -5.388, 1.905], [-7.62, 0.0, 1.905], [-3.81, 0.0, 1.905], [-7.62, 4.041, 3.81], [-3.81, -6.735, 3.81], [-7.62, -6.735, 3.81], [-7.62, -1.347, 3.81], [-3.81, -1.347, 3.81], [-9.525, -2.694, 3.81], [-1.905, -2.694, 3.81], [-5.715, -2.694, 3.81], [-5.715, 2.694, 3.81], [-5.715, -8.082, 3.81], [-9.514, -4.016, 5.774], [-1.907, -4.067, 5.67], [-5.703, -4.042, 5.705], [-5.745, 1.374, 5.728], [-5.713, -9.381, 5.764], [-7.622, -0.025, 5.715], [0.003, 0.042, 5.712], [-3.814, 0.072, 5.648], [-7.615, -5.376, 5.709], [-3.82, -5.408, 5.704], [-3.82, -1.305, 7.497], [-3.802, -6.755, 7.598], [-7.647, -1.427, 7.6], [-7.592, -6.726, 7.61], [-7.628, 4.103, 7.632], [-1.903, -2.612, 7.467], [-5.717, 2.759, 7.642], [-5.686, -2.707, 7.634], [-5.697, -8.111, 7.792], [-9.59, -2.798, 7.832], [-7.458, 0.222, 9.143], [-3.816, 0.193, 9.268], [-3.871, -5.222, 9.34], [-7.607, -5.209, 9.341], [-1.833, -4.016, 9.338], [-5.733, -3.924, 9.576], [-5.654, 1.511, 9.582], [-7.702, 5.257, 9.737], [-1.91, 1.395, 9.775], [-9.607, -4.148, 9.804], [-1.354, -2.153, 10.625], [-3.641, -1.562, 10.924], [-3.681, -6.786, 11.094], [-7.215, -6.66, 11.384], [-7.559, -0.618, 11.46], [-5.885, -8.552, 12.612], [-10.493, -4.017, 12.738], [-7.718, 4.12, 12.614], [-4.962, 3.155, 12.776], [-9.679, -1.258, 12.765], [-4.787, -5.744, 12.808], [-3.937, -3.004, 12.819], [-3.013, -0.416, 12.793], [-5.871, 0.511, 12.863], [-8.697, 1.444, 12.905], [-7.768, -4.856, 12.856], [-6.767, -2.242, 12.882], [-1.05, 0.524, 14.059], [-3.942, 1.386, 14.13], [-6.762, -6.709, 14.133], [-9.665, -5.816, 14.183], [-6.816, 2.337, 14.191], [-8.73, -3.066, 14.178], [-5.799, -3.995, 14.167], [-3.944, -7.617, 14.216], [-2.014, -2.154, 14.244], [-2.958, -4.842, 14.219], [-7.759, -0.403, 14.268], [-4.913, -1.265, 14.307], [-7.74, -4.891, 15.698], [-4.861, 3.191, 15.713], [-5.856, -8.498, 15.693], [-7.76, 4.139, 15.74], [-2.947, -0.362, 15.738], [-4.889, -5.789, 15.716], [-10.599, -4.004, 15.726], [-9.667, -1.294, 15.742], [-5.856, 0.551, 15.758], [-8.688, 1.422, 15.774], [-6.808, -2.22, 15.757], [-3.925, -3.075, 15.774], [-6.785, 2.33, 17.246], [-3.929, 1.408, 17.248], [-1.074, 0.526, 17.252], [-7.745, -0.393, 17.23], [-4.889, -1.278, 17.264], [-2.026, -2.172, 17.266], [-8.7, -3.101, 17.245], [-5.839, -3.992, 17.245], [-2.992, -4.89, 17.256], [-9.636, -5.778, 17.236], [-6.788, -6.684, 17.21], [-3.945, -7.583, 17.234], [-7.731, 4.112, 18.766], [-4.881, 3.211, 18.761], [-5.842, -8.456, 18.773], [-8.686, 1.397, 18.75], [-5.852, 0.513, 18.759], [-2.984, -0.385, 18.776], [-9.64, -1.297, 18.746], [-6.806, -2.184, 18.749], [-3.935, -3.091, 18.764], [-10.596, -3.978, 18.759], [-7.734, -4.883, 18.755], [-4.894, -5.78, 18.766], [-6.788, 2.302, 20.256], [-3.937, 1.412, 20.284], [-1.057, 0.519, 20.271], [-7.759, -0.406, 20.279], [-4.914, -1.3, 20.268], [-2.022, -2.195, 20.256], [-8.697, -3.082, 20.305], [-5.864, -3.96, 20.288], [-2.971, -4.902, 20.271], [-9.629, -5.752, 20.28], [-6.793, -6.657, 20.264], [-3.904, -7.567, 20.282]]}}], "notes_on_the_results": {"notes": ["in cells 1, 2, 3 and 4 the two interfaces together are rich in the semiconductor's anions, as the search could choose among a face's endings and add atoms; a real contact with fewer to draw on could have another barrier", "the chemical potentials given are in the middle of the range that the two crystals allow; the search could add or remove atoms at those, as if from a reservoir, and the interface energy includes what that gained; had the two crystals been their only source, with pure elements left over, the same cells would give about 2.2 J/m², or less if those elements reacted in turn", "the calculated gap is 0.2 to 0.4 eV narrower than the measured one"]}, "run_times": ["structure search with the learned potential PET-MAD, 6 runs (97 to 233 atoms): 382 to 917 s each on 16 vCPUs (AMD EPYC, Intel Xeon).", "r²SCAN relaxation in our DFT code, 4 runs (144 to 233 atoms): 279 to 1,049 s each on 16 vCPUs (AMD EPYC, Intel Xeon).", "r²SCAN single point in our DFT code (188 atoms): 508 s on 60 vCPUs (AMD EPYC).", "r²SCAN single point in our DFT code, 2 runs (144 to 182 atoms): 163 to 584 s each on 16 vCPUs (AMD EPYC, Intel Xeon).", "r²SCAN single point in our DFT code (233 atoms): 145 s on 60 vCPUs (AMD EPYC)."]}